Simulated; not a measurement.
{"formula": "NH4AuI3", "space_group": "P-1", "property": "Bader charges", "method": {"name": "r²SCAN+rVV10, with Bader's analysis of the density", "program": "our DFT code", "known_error": "In our tests on over 100 crystals, our DFT code's and VASP's mean charges of an element differed by 0.01 e in the median, and by about 0.3 e at most, in perchlorates, where our DFT code's match a calculation with all the electrons."}, "notes": ["Sites are numbered by element in the order of the structure's list, and are given only where an element's atoms differ by 0.05 e or more.", "A Bader charge is not an oxidation state: in a salt it's usually smaller, and in an alloy it also counts how the atoms share the space.", "Our own script averages the atoms' charges, and gives any maximum of the density on a bond between two like atoms of a non-metal or metalloid to those atoms.", "Electrons between the atoms, as in an electride, count as an atom's unless the density has a maximum there.", "The values leave out spin–orbit coupling."], "caution": "The crystal's structure or ground state is in some doubt; see the notes after the results.", "values": {"mean_charges_e": {"N": -1.15, "H": 0.48, "Au": 0.11, "I": -0.29}, "charges_of_unlike_sites_e": {"I1": -0.23, "I2": -0.31, "I3": -0.32}, "mean_basin_volumes_Å3": {"N": 15.7, "H": 3.4, "Au": 24.9, "I": 45.3}}, "structure": {"cell": {"a": 4.718, "b": 7.266, "c": 11.226, "alpha": 89.81, "beta": 89.9, "gamma": 87.06}, "sites": [["N", "2i", 0.1655, 0.5491, 0.2492], ["H", "2i", 0.0479, 0.5877, 0.1748], ["H", "2i", 0.0514, 0.5881, 0.3244], ["H", "2i", 0.2017, 0.4082, 0.2495], ["H", "2i", 0.3521, 0.6148, 0.2479], ["Au", "1a", 0, 0, 0], ["Au", "1b", 0, 0, 0.5], ["I", "2i", 0.0111, 0.058, 0.2517], ["I", "2i", 0.3295, 0.2822, 0.5246], ["I", "2i", 0.3297, 0.2812, 0.9756]], "relaxed_in": "r²SCAN+rVV10", "starting_structure": "a calculated one from the Alexandria database"}, "ground_state": {"method": "r²SCAN+rVV10", "program": "our DFT code", "energy_above_hull_meV_per_atom": 8, "magnetic_order": "none"}, "notes_on_the_results": {"notes": ["The remaining notes are on the crystal's structure and ground state.", "The crystal's structure is within 0.1 Å of space group P2_1/m.", "The crystal's relaxation began in space group P1 with 18 atoms in the primitive cell, and ended within 0.03 Å of the higher symmetry of space group P-1.", "The ground state's bands, in r²SCAN+rVV10, touch or overlap only slightly, and that functional can close a real gap."]}, "run_times": {"this_property": ["Our DFT code, r²SCAN+rVV10 single point with Bader charges (18 atoms, 240 k-points): 17 s on 16 vCPUs (AMD EPYC)."]}}